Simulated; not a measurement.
{"formula": "Na2UHfN4", "space_group": "P2/m", "property": "relaxed structure and formation energy", "method": {"name": "r²SCAN", "program": "dft", "known_error": "On compounds of Pa to Cm in our tests, with or without rVV10, it missed over 50 measured formation enthalpies by 0.07 to 0.08 eV per atom and 147 volumes by 2.2% on average. Its competing phases and elements may have used any of our builds. Put on one zero, their energies agreed within 0.13 meV per atom in nine of ten, but about one magnetic run in fifty ended in another state."}, "notes": ["A learned potential took the relaxation's first steps, and DFT finished it. No distortion of lower symmetry was looked for, except any that an order of spins or orbitals brings, so the crystal may be unstable against one.", "The values with spin–orbit coupling rest on a further run, with no atom moved. All the others leave it out. With Pa to Cm we haven't tested the coupling's effect on the formation energy against measurement, and it can differ much between functionals and between programs.", "The hull is built from a list of measured and predicted phases of these elements, in the same method. Most of those were relaxed by a learned potential and then loosely by DFT, which in a few left the potential's cell as it was.", "In our tests the cohesive energies of 22 transition metals missed by 0.4 eV per atom on average, and a compound carries its elements' errors in proportion.", "In our tests the cohesive energies of Th to Cm missed by up to 1 eV per atom.", "A label such as Na1 counts that element's sites, in the structure's order.", "The formation energy is relative to bcc Na, α-U, hcp Hf and N₂ molecules.", "Our list of phases has no other structure of this formula, so none was compared.", "In our tests against measurement, r²SCAN bound U₂N₃ too strongly, by 0.12 to 0.15 eV per atom, though it had UN's formation energy right.", "Uranium has no stable isotope, so this crystal is radioactive.", "With spin–orbit coupling a gap in r²SCAN is usually too narrow, so it needn't be nearer the real one than the gap without."], "structure": {"cell": {"a": 5.713, "b": 3.413, "c": 5.925, "beta": 108.05}, "sites": [["Na", "1a", 0, 0, 0], ["Na", "1e", 0.5, 0.5, 0], ["U", "1f", 0, 0.5, 0.5], ["Hf", "1g", 0.5, 0, 0.5], ["N", "2m", 0.2256, 0, 0.6891], ["N", "2n", 0.2645, 0.5, 0.3129]], "relaxed_in": "r²SCAN", "before_relaxation": {"source": "a calculated one from the Alexandria database", "space_group": "P2/m", "cell": {"a": 5.741, "b": 3.426, "c": 5.982, "beta": 108.02}, "sites": [["Na", "1a", 0, 0, 0], ["Na", "1e", 0.5, 0.5, 0], ["U", "1f", 0, 0.5, 0.5], ["Hf", "1g", 0.5, 0, 0.5], ["N", "2m", 0.2244, 0, 0.6869], ["N", "2n", 0.2655, 0.5, 0.3142]]}}, "values": {"formation_energy_eV_per_atom": -1.312, "energy_above_hull_meV_per_atom": 0, "cohesive_energy_eV_per_atom": 5.45, "band_gap_eV": 1.09, "gap_is_direct": false, "least_direct_gap_eV": 1.29, "density_g_per_cm3": 7.84, "volume_Å3_per_atom": 13.73, "magnetic_order": "none", "formation_energy_with_spin_orbit_eV_per_atom": -1.34, "band_gap_with_spin_orbit_eV": 0.83, "least_direct_gap_with_spin_orbit_eV": 1.17, "dimensions_of_bonding": 3, "is_polar": false, "nearest_neighbours_Å": {"U–N": 2.13, "Hf–N": 2.19, "Na–N": 2.55}, "neighbours": {"Na1": "6 N (2 at 2.55 and 4 at 2.63 Å) [NaN₆ octahedron, angles 78 to 102°]", "Na2": "6 N (2 at 2.61 and 4 at 2.64 Å) [NaN₆ octahedron, angles 80 to 100°]", "U": "6 N (2 at 2.13 and 4 at 2.22 Å), 4 Hf at 3.33 Å, 2 U at 3.41 Å and 6 Na at 3.42 Å [UN₆ octahedron, angles 80 to 100°]", "Hf": "6 N (2 at 2.19 and 4 at 2.24 Å), 4 U at 3.33 Å, 2 Hf at 3.41 Å and 6 Na at 3.42 Å [HfN₆ octahedron, angles 81 to 99°]", "N1": "1 Hf at 2.19 Å, 2 U at 2.22 Å and 3 Na (1 at 2.55 and 2 at 2.64 Å)", "N2": "1 U at 2.13 Å, 2 Hf at 2.24 Å and 3 Na (1 at 2.61 and 2 at 2.63 Å)"}, "shortest_distances_of_other_pairs_Å": {"Na–Na": 3.33}, "lowest_mixture_of_other_formulas": [{"formula": "Na3U2HfN6", "space_group": "C2/m", "share_of_atoms": 0.75, "formation_energy_eV_per_atom": -1.3, "structure_is_from": "Alexandria"}, {"formula": "NaHf2N3", "space_group": "P-3m1", "share_of_atoms": 0.188, "formation_energy_eV_per_atom": -1.664, "structure_is_by_analogy": true}, {"formula": "NaN2", "space_group": "P4/mmm", "share_of_atoms": 0.047, "formation_energy_eV_per_atom": -0.142, "structure_is_from": "OQMD"}, {"formula": "Na", "share_of_atoms": 0.016}], "energy_above_that_mixture_meV_per_atom": -18}, "notes_on_the_results": {"notes": ["Through its 6 N, Na1 shares edges with 6 Na, 4 U and 2 Hf, and corners with 6 Hf. Through its 6 N, Na2 shares edges with 6 Na, 2 U and 4 Hf, and corners with 6 U. Through its 6 N, U shares edges with 6 Na, 2 U and 4 Hf, and corners with 6 Na. Through its 6 N, Hf shares edges with 6 Na, 4 U and 2 Hf, and corners with 6 Na.", "The relaxed crystal is itself among the listed phases, one from Alexandria.", "No moments survive from a start with parallel spins.", "The band gap is indirect, from the zone-boundary point k = (0.5, 0.5, 0) to the zone-boundary point k = (0.5, 0, −0.5). The least direct gap lies at the zone-boundary point k = (0.5, 0, 0). Here k is in the reciprocal axes of the conventional cell.", "At its size, the gap in r²SCAN is typically 20 to 40% too narrow, by our tests, and can be under half the real one."]}, "run_times": {"relaxation_and_ground_state": ["The learned potential PET-OMat, first guess at the structure, which DFT may not use (8 atoms): 9 s on 4 vCPUs (AMD EPYC).", "r²SCAN single point, 3 runs (8 atoms): from 4 s (54 k-points) to 23 s (336 k-points) on 4 vCPUs, summing to 34 s.", "r²SCAN relaxation (8 atoms, 80 k-points, 7 steps): 27 s on 4 vCPUs (AMD EPYC).", "r²SCAN single point with band energies, 2 runs (8 atoms, 80 k-points): 8 s (bands at 145 k-points) and 14 s (bands at 16 k-points) on 4 vCPUs.", "r²SCAN+SOC single point with band energies (8 atoms, 54 k-points, bands at 13 k-points): 7 s on 4 vCPUs (AMD EPYC).", "r²SCAN+SOC single point with band energies (8 atoms, 54 k-points, with a search for the band edges over many further k-points): 4 s on 16 vCPUs (AMD EPYC).", "Together these used 7.7 vCPU-minutes."]}}